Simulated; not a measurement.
{"formula": "CsYMnSe3", "space_group": "Cmcm", "property": "electric field gradients and quadrupole couplings", "method": {"name": "r²SCAN+rVV10", "program": "dft", "known_error": "In our tests on 74 crystals, none a known magnet or with a U, 83 quadrupole couplings lay typically 10% from the measured ones, but small ones can be far off, and in four salts with nearly degenerate d orbitals Fe's Mössbauer splittings were mostly 1.6 to 3 times too large."}, "notes": ["The gradients are for atoms at rest. Vzz is the tensor's principal value of largest size. A coupling is the size of eQVzz/h, for the isotope's tabulated quadrupole moment Q (Stone, IAEA, INDC(NDS)-0833, 2021). A site's number counts its element's sites in the structure's order.", "The gradients are those of the magnetic state, whose order, uneven filling of the orbitals or slight distortion can give a site a gradient or an asymmetry that the structure's symmetry forbids. Where it makes a site's atoms differ, the largest is given. An NQR line leaves out the hyperfine field of that order, which would split it.", "The remaining notes are on the crystal's structure and ground state.", "Without a U, the gap in r²SCAN+rVV10 of a compound with moments on an open d shell can be several times too narrow.", "r²SCAN+rVV10 can choose the wrong magnetic order, or give one to a crystal that really has none."], "values": {"sites": {"Cs": {"Vzz_1e21_V_per_m2": 5.74, "asymmetry": 0.32, "isotope": "133Cs", "quadrupole_coupling_size_MHz": 0.476, "highest_NQR_line_MHz": 0.101}, "Y": {"Vzz_1e21_V_per_m2": 3.31, "asymmetry": 0.41}, "Mn": {"Vzz_1e21_V_per_m2": -3.29, "asymmetry": 0.2, "Vzz_axis": "along c", "isotope": "55Mn", "quadrupole_coupling_size_MHz": 26.3, "highest_NQR_line_MHz": 7.82}, "Se1": {"Vzz_1e21_V_per_m2": 4.58, "asymmetry": 0.01}, "Se2": {"Vzz_1e21_V_per_m2": 6.02, "asymmetry": 0.09}}}, "structure": {"cell": {"a": 4.17, "b": 15.766, "c": 11.017}, "sites": [["Cs", "4c", 0, 0.2601, 0.25], ["Y", "4a", 0, 0, 0], ["Mn", "4c", 0, 0.5404, 0.25], ["Se", "4c", 0, 0.9468, 0.25], ["Se", "8f", 0, 0.3804, 0.5553]], "relaxed_in": "r²SCAN+rVV10", "starting_structure": "a calculated one from the Materials Project"}, "ground_state": {"method": "r²SCAN+rVV10", "program": "dft", "energy_above_hull_meV_per_atom": 0, "magnetic_order": "antiferromagnetic"}, "notes_on_the_results": {"notes": ["By Löwdin's projections, Mn's d orbitals hold 5.40 electrons, and dxy + dx²−y² − (dxz + dyz)/2 − dz² is −0.03, with z along the axis of Vzz. These counts move charge from anions to cations, so they compare only between sites with like neighbours, and to about 0.03 electron. A positive imbalance makes Vzz more positive, but uneven p orbitals, which aren't counted, often outweigh it."]}, "run_times": {"this_property": ["r²SCAN+rVV10 single point with electric field gradients (24 atoms, 60 k-points, spin-polarised): 46 s on 16 vCPUs (AMD EPYC).", "r²SCAN+rVV10 single point (24 atoms, 60 k-points, spin-polarised): 62 s on 16 vCPUs (AMD EPYC).", "Together these used 29 vCPU-minutes."]}}